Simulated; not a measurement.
{"property": "formation energy and charge levels of a defect in a 2D semiconductor or insulator", "host": "monolayer MoS₂ (2H)", "formula": "MoS2", "defect": "F on a site of S beside a vacancy on a site of S in the same plane of atoms", "symbol": "F_S–v_S", "series": ["Atoms on a site of S, beside a vacancy on a site of S in the same plane of atoms, in monolayer MoS₂, with what is put in changing", "Monolayers with F on the site of an anion beside a vacancy on the site of an anion in the same plane of atoms, with the host changing"], "method": "Plane-wave PAW DFT in our DFT code, on a free-standing monolayer that repeats only in its plane, with no symmetry and no vibrations. r²SCAN+rVV10 made 72 rough relaxations in a cell of 48 sites at one k-point, from different sites, remade bonds, random moves and net spins, and from the lowest neutral shapes among 120 relaxations in the learned potential PET-MAD and in another. r²SCAN+rVV10 relaxed the lowest few at each charge in the main cell of 108 sites at Γ, and HSE06, which has no dispersion here, relaxed the lowest few of those, and each charge's shape at the next. r²SCAN+rVV10 also tried HSE06's lowest. rev-vdW-DF2 relaxed only r²SCAN+rVV10's lowest, or failing that HSE06's. Each of these three functionals has its own lattice, which is held. Forces were brought under 0.025 eV/Å. The charges from −2 to +2 were tried. The screened hybrid is a single point on HSE06's structure. It is r²SCAN with a share of exact exchange that follows the sheet's calculated screening, from 6% at short range to 100% at long range. Spin–orbit coupling is only in the values that name it, which are single points with any moment along the normal. Each listed charge's lowest state in the main cell was tested by our DFT code's search for lower electronic states. A charged cell is corrected to a lone defect by our own form of the dielectric-slab correction (after Komsa and others, Phys. Rev. X 4, 031044), with r²SCAN+rVV10's static polarisabilities and the far atoms' potentials.", "lab_check_and_known_error": "This kind missed its lab check for levels, sites and ionisation energies, and passed it for the type of doping. The levels were measured by tunnelling in Mo and W dichalcogenides on substrates, while these sheets are free, and are themselves uncertain by 0.1 to 0.35 eV. With spin–orbit shifts added, HSE06's one-electron levels missed 21 measured depths by 0.30 eV on average (14% of the gap, against a mark of 10%), mostly by being shallower, and ordered 87% of clearly different pairs rightly. Its charge transition levels missed 12 by 0.29 eV (15%), the screened hybrid's by 0.27 (14%), and both ordered only 55% rightly. HSE06 had the measured type of doping in 24 of 26 cases, and the site, shape or spin in 10 of 14, some of them measured on thicker crystals, and two hosts' ionisation energies missed by 3% on average. Before doubtful measurements were set aside those were 25 of 29, 10 of 15 and, for three hosts, 6%. No formation energy was checked against a measurement. In r²SCAN+rVV10, and mostly in Mo and W dichalcogenides, a cell about twice as large moved formation energies and levels by 0.02 eV on average (under 1% of the mean energy or gap), though a shallow carrier's can move by 0.2. In that functional VASP repeated 49 formation energies to 0.02 eV on average (0.7% of their mean size), and 99 levels to under 0.01 eV (0.3% of the gap). In 59 cases from across this kind, a search with three times the starts found an HSE06 state that was over 0.1 eV lower (4% of a typical gap) at 10 of 195 charges, by up to 0.85 eV, though at none in a Mo or W dichalcogenide.", "definitions": "A defect counts as named while its guests stay near their sites and no other atom leaves its own by most of a bond. Other defects of the same atoms, such as swaps, weren't searched in full. Charge transition levels are thermodynamic, between the lowest shapes and spins found at each charge, and include the weakly screened energy of charging a sheet in vacuum. Of the band gaps, only the screened hybrid's and G₀W₀'s have that energy too, so a level just beyond another method's edge (a negative depth) can be inside a free sheet's gap. The screened hybrid's depths can be a few tenths of an eV too large, as its gap is mostly wider than G₀W₀'s and lacks spin–orbit coupling. A substrate or a dielectric would narrow the gap, and make donors and acceptors shallower. A carrier spreads over the cell if its mean weight on the outer half of the atoms is over 60% of that on all. A charge that is only such a carrier isn't counted, and a method that doesn't hold a charge has no value for its levels. A defect that is positive at mid-gap acts as a donor, and one that is negative as an acceptor, while a neutral one may still be a deep trap. There two charges are given where a level lies within 0.1 eV, and a neutral defect's spread carrier counts as given up. The screening length is 2π times the in-plane polarisability. One-electron levels are Kohn–Sham eigenvalues above that method's valence band, aligned by the far atoms with no charge correction. They're among the ten bands on either side of the last filled one, less those that spread over the cell. Without spin or spin–orbit coupling each holds two electrons. HSE06's solid reservoirs have r²SCAN+rVV10's cells, which are scaled to its own minimum unless they hold layers, chains or molecules. In a limit that is rich in one of the host's elements, the monolayer sets the other's, and no further compound is considered. A method in which the monolayer is unstable against its elements has no such limits. Heights count from the bent sheet, and nearest atoms are in Å from the defect's middle, with z along the normal. Moments are Hirshfeld's. A small v is a vacancy.", "notes": ["F_S–v_S(-1) has another spin within 0.05 eV in HSE06, so its spin is undecided.", "At the charge +2, r²SCAN+rVV10 didn't hold a further hole at the defect.", "In HSE06 the level to the charge -2 lies well inside the conduction band, and isn't listed."], "host_values": {"lattice_constants_Å": {"HSE06": [3.15], "r²SCAN+rVV10": [3.172], "rev-vdW-DF2": [3.17]}, "bonds_in_HSE06_Å": {"Mo–S": [2.39]}, "band_gap_eV": {"HSE06": 2.22, "screened hybrid": 2.75, "r²SCAN+rVV10": 1.77, "rev-vdW-DF2": 1.73, "r²SCAN+rVV10 with spin–orbit coupling": 1.73, "G₀W₀ from r²SCAN, on HSE06's structure": 2.49}, "valence_band_from_the_vacuum_eV": {"HSE06": -6.38, "screened hybrid": -6.66, "r²SCAN+rVV10": -6.16, "rev-vdW-DF2": -6.16, "r²SCAN+rVV10 with spin–orbit coupling": -6.12}, "static_screening_length_in_r²SCAN+rVV10_Å": 42.2, "formation_energy_eV_per_formula_unit": {"HSE06": -2.92, "r²SCAN+rVV10": -2.78, "rev-vdW-DF2": -2.68}}, "formation_energy_when_neutral_eV": {"from F₂ gas and α-S": {"HSE06": 2.25, "r²SCAN+rVV10": 2.0, "rev-vdW-DF2": 2.14}, "on the two limits": "They are lower bounds, since a guest's own compounds with the host's elements may form first, which can raise them by several eV.", "Mo-rich, with F from F₂ gas": {"HSE06": -0.67, "r²SCAN+rVV10": -0.78, "rev-vdW-DF2": -0.54}, "S-rich, with F from F₂ gas": {"HSE06": 2.25, "r²SCAN+rVV10": 2.0, "rev-vdW-DF2": 2.14}}, "energy_to_part_it_into_its_two_neutral_defects_eV": {"HSE06": 0.32, "r²SCAN+rVV10": 0.32, "rev-vdW-DF2": 0.29}, "charge_with_the_Fermi_level_at_mid_gap": {"HSE06": "0", "screened hybrid": "0", "r²SCAN+rVV10": "0", "rev-vdW-DF2": "0"}, "charges_stable_within_the_gap": {"HSE06": [1, 0, -1], "screened hybrid": [1, 0, -1]}, "charge_transition_levels": [{"transition": "(+1/0)", "from_the_vacuum_eV": {"HSE06": -5.6, "screened hybrid": -5.56, "r²SCAN+rVV10": -5.55, "rev-vdW-DF2": -5.52, "r²SCAN+rVV10 with spin–orbit coupling": -5.55}, "above_the_valence_band_eV": {"HSE06": 0.77, "screened hybrid": 1.1, "r²SCAN+rVV10": 0.61, "rev-vdW-DF2": 0.64, "r²SCAN+rVV10 with spin–orbit coupling": 0.57}, "below_the_conduction_band_eV": {"HSE06": 1.45, "screened hybrid": 1.66, "r²SCAN+rVV10": 1.16, "rev-vdW-DF2": 1.08, "r²SCAN+rVV10 with spin–orbit coupling": 1.16}}, {"transition": "(0/-1)", "from_the_vacuum_eV": {"HSE06": -4.45, "screened hybrid": -4.43, "r²SCAN+rVV10": -4.46, "rev-vdW-DF2": -4.47, "r²SCAN+rVV10 with spin–orbit coupling": -4.46}, "above_the_valence_band_eV": {"HSE06": 1.93, "screened hybrid": 2.22, "r²SCAN+rVV10": 1.7, "rev-vdW-DF2": 1.69, "r²SCAN+rVV10 with spin–orbit coupling": 1.66}, "below_the_conduction_band_eV": {"HSE06": 0.3, "screened hybrid": 0.53, "r²SCAN+rVV10": 0.07, "rev-vdW-DF2": 0.04, "r²SCAN+rVV10 with spin–orbit coupling": 0.07}}], "agreement_of_the_methods": "HSE06, r²SCAN+rVV10 and rev-vdW-DF2 agree on the sign of the formation energy from the elements, and span 0.25 eV, or 11% of the largest. HSE06, screened hybrid, r²SCAN+rVV10 and rev-vdW-DF2 agree on its charge at mid-gap. From the vacuum, the 4 functionals' (+1/0) levels span 0.08 eV, or 4% of HSE06's gap. From the vacuum, the 4 functionals' (0/-1) levels span 0.04 eV, or 2% of HSE06's gap.", "states": [{"charge": 1, "method": "HSE06", "net_spin_μB": 0, "structure": "One F lies 0.36 Å inwards and 0.06 Å sideways from a site of S, with 3 Mo at 2.16 and 2.21 (×2) Å. A site of S is empty, and around it Mo–Mo is 3.00 and 3.04 (×2) Å, against 3.15 Å in the perfect sheet. The two sites are 3.15 Å apart, in one plane of atoms.", "Bader_charges_e": ["F -0.72"], "one_electron_levels_in_the_gap_eV": {"HSE06": ["1.57: empty, 71% on Mo, 27% on S", "1.66: empty, 70% on Mo, 28% on S", "2.09: empty, 78% on Mo, 20% on S"], "r²SCAN+rVV10 with spin–orbit coupling": ["1.04 (×2): empty", "1.14 (×2): empty", "1.53 (×2): empty", "1.58 (×2): empty", "1.66 (×2): empty"]}, "charge_correction_eV": 0.75, "nearest_atoms": ["F 0.78 -1.34 1.11", "Mo 2.33 -0.48 -0.11", "Mo -0.76 -0.41 -0.16", "Mo 0.79 -3.20 -0.08", "Mo 0.73 2.19 -0.14", "Mo -2.30 2.22 -0.12", "S 0.77 -1.40 -1.67", "S -2.23 -1.27 1.46", "S 2.22 1.27 1.46", "S 0.74 3.96 1.46", "S -3.83 1.34 1.48", "S -2.30 3.99 1.47", "S 3.87 -1.37 1.48", "S -0.74 -4.07 1.51", "S 2.35 -4.08 1.50", "S -0.81 1.33 -1.71"]}, {"charge": 0, "method": "HSE06", "net_spin_μB": 1, "structure": "One F lies 0.38 Å inwards and 0.06 Å sideways from a site of S, with 3 Mo at 2.19 (×2) and 2.20 Å. A site of S is empty, and around it Mo–Mo is 3.04, 3.06 and 3.12 Å, against 3.15 Å in the perfect sheet. The two sites are 3.15 Å apart, in one plane of atoms.", "largest_moments_μB": ["Mo 0.70", "Mo 0.51", "Mo -0.26", "Mo -0.08"], "Bader_charges_e": ["F -0.73"], "one_electron_levels_in_the_gap_eV": {"HSE06": ["0.70: up, filled, 71% on Mo, 28% on S", "2.05: up, empty, 72% on Mo, 27% on S", "0.20: down, filled, 68% on Mo, 32% on S", "2.01: down, empty, 70% on Mo, 28% on S", "2.12: down, empty, 76% on Mo, 22% on S"], "r²SCAN+rVV10 with spin–orbit coupling": ["0.16: filled", "0.82: filled", "1.47 (×2): empty", "1.59: empty", "1.68 (×2): empty"]}, "nearest_atoms": ["F 0.76 -1.34 1.08", "Mo 2.35 -0.46 -0.13", "Mo 0.81 -3.19 -0.10", "Mo -0.80 -0.46 -0.21", "Mo -2.27 2.21 -0.12", "Mo 0.77 2.24 -0.19", "S 0.82 -1.40 -1.70", "S 2.24 1.30 1.44", "S -2.24 -1.29 1.46", "S -3.80 1.34 1.48", "S 0.76 3.98 1.45", "S -2.27 3.99 1.47", "S 3.88 -1.36 1.47", "S -0.74 -4.05 1.49", "S 2.35 -4.06 1.49", "S -0.78 1.33 -1.72"]}, {"charge": -1, "method": "HSE06", "net_spin_μB": 2, "structure": "One F lies 0.35 Å inwards from a site of S, with 3 Mo at 2.18, 2.20 and 2.23 Å. A site of S is empty, and around it Mo–Mo is 3.06 and 3.12 (×2) Å, against 3.15 Å in the perfect sheet. The two sites are 3.15 Å apart, in one plane of atoms.", "largest_moments_μB": ["Mo 0.79", "Mo 0.65", "Mo 0.50", "Mo -0.10", "Mo -0.07", "Mo -0.07"], "Bader_charges_e": ["F -0.73"], "one_electron_levels_in_the_gap_eV": {"HSE06": ["0.11: up, filled, 65% on Mo, 35% on S", "1.01: up, filled, 74% on Mo, 24% on S", "1.12: up, filled, 71% on Mo, 28% on S", "0.09: down, filled, 66% on Mo, 34% on S", "0.13: down, filled, 69% on Mo, 31% on S", "0.69: down, filled, 72% on Mo, 27% on S"], "r²SCAN+rVV10 with spin–orbit coupling": ["0.11: filled", "0.14: filled", "0.52: filled", "1.11: filled", "1.18: filled", "1.70: empty"]}, "charge_correction_eV": 0.76, "nearest_atoms": ["F 0.79 -1.35 1.11", "Mo 0.80 -3.17 -0.09", "Mo 2.35 -0.46 -0.15", "Mo -0.77 -0.44 -0.20", "Mo -2.35 2.26 -0.17", "Mo 0.78 2.20 -0.21", "S 0.80 -1.39 -1.70", "S -2.25 -1.26 1.45", "S 2.22 1.29 1.45", "S 0.73 3.95 1.42", "S -3.84 1.36 1.47", "S -2.31 4.00 1.46", "S 3.87 -1.35 1.47", "S -0.76 -4.04 1.50", "S 2.34 -4.05 1.50", "S -0.82 1.34 -1.73"], "next_states_found": [{"higher_by_eV": {"HSE06": 0.03}, "net_spin_μB": 0, "structure": "One F lies 0.33 Å inwards and 0.12 Å sideways from a site of S, with 3 Mo at 2.19 (×2) and 2.34 Å. A site of S is empty, and around it Mo–Mo is 3.01, 3.06 and 3.20 Å, against 3.15 Å in the perfect sheet. The two sites are 3.15 Å apart, in one plane of atoms. Its moments are opposed (a broken-symmetry state), so this isn't a true gap between multiplets."}, {"higher_by_eV": {"HSE06": 0.05}, "net_spin_μB": 2, "structure": "One F lies 0.21 Å inwards and 0.42 Å sideways from a site of S, with 2 Mo at 2.10 and 2.14 Å. From it, that site's other neighbours are 1 Mo at 2.73 Å. A site of S is empty, and around it Mo–Mo is 3.01, 3.03 and 3.16 Å, against 3.15 Å in the perfect sheet. The two sites are 3.14 Å apart, in one plane of atoms."}]}], "lowest_neutral_shapes_of_the_search": [{"method": "r²SCAN+rVV10, roughly, in the small cell", "above_the_lowest_eV": 0.0, "net_spin_μB": 1, "structure": "One F lies 0.36 Å inwards and 0.05 Å sideways from a site of S, with 3 Mo at 2.21 Å. A site of S is empty, and around it Mo–Mo is 3.08 (×2) and 3.15 Å, against 3.17 Å in the perfect sheet. The two sites are 3.17 Å apart, in one plane of atoms."}, {"method": "r²SCAN+rVV10, roughly, in the small cell", "above_the_lowest_eV": 0.31, "net_spin_μB": 1, "structure": "One F lies 0.23 Å inwards and 0.40 Å sideways from a site of S, with 2 Mo at 2.10 and 2.14 Å. From it, that site's other neighbours are 1 Mo at 2.71 Å. A site of S is empty, and around it Mo–Mo is 3.03 and 3.06 (×2) Å, against 3.17 Å in the perfect sheet. The two sites are 3.17 Å apart, in one plane of atoms."}], "run_times": ["r²SCAN+rVV10 single point in our DFT code (48 atoms): 16 s on 4 vCPUs (AMD EPYC).", "r²SCAN+rVV10 rough relaxations of the search, up to eight in turn, in our DFT code, 19 runs (47 atoms): 55 to 3,702 s each on 4 vCPUs (AMD EPYC, Intel Xeon).", "relaxations with a learned potential, and not DFT (47 atoms): 9 s on one shared H100.", "relaxations with the learned potential PET-MAD, and not DFT (47 atoms): 89 s on 16 vCPUs (Intel Xeon).", "r²SCAN+rVV10 single point in our DFT code, 6 runs (107 to 108 atoms): 28 to 162 s each on 16 vCPUs (AMD EPYC, Intel Xeon).", "r²SCAN+rVV10 relaxation in our DFT code, 11 runs (107 atoms): 75 to 325 s each on 16 vCPUs (AMD EPYC, Intel Xeon).", "HSE06 single point in our DFT code (108 atoms): 13 s on one H200.", "HSE06 relaxation in our DFT code, 10 runs (107 atoms): 14 to 37 s each on one H100.", "HSE06 search for a lower electronic state in our DFT code, 5 runs (107 atoms): 42 to 59 s each on one H100.", "r²SCAN+rVV10 search for a lower electronic state in our DFT code, 5 runs (107 atoms): 243 to 817 s each on 16 vCPUs (AMD EPYC, Intel Xeon).", "screened hybrid single point in our DFT code (108 atoms): 24 s on one H200.", "screened hybrid single point with a search for a lower electronic state in our DFT code, 4 runs (107 atoms): 42 to 126 s each on one H100.", "rev-vdW-DF2 single point in our DFT code (108 atoms): 30 s on 16 vCPUs (AMD EPYC).", "rev-vdW-DF2 relaxation with a search for a lower electronic state in our DFT code, 4 runs (107 atoms): 63 to 375 s each on 16 vCPUs (AMD EPYC, Intel Xeon).", "r²SCAN+rVV10 spin–orbit single point in our DFT code (108 atoms): 11 s on one H200.", "r²SCAN+rVV10 spin–orbit single point with a search for a lower electronic state in our DFT code, 4 runs (107 atoms): 24 to 43 s each on one H100."]}